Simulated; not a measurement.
{"formula": "NbFeCoIr", "space_group": "Pmmm", "property": "relaxed structure and formation energy", "method": {"name": "r²SCAN", "program": "dft", "known_error": "On magnetic metals in our tests, it missed measured formation enthalpies by 0.08 eV per atom and volumes by 2% on average. Its competing phases and elements may have used any of our builds. Put on one zero, their energies agreed within 0.13 meV per atom in nine of ten, but about one magnetic run in fifty ended in another state."}, "notes": ["A learned potential took the relaxation's first steps, and DFT finished it. No distortion of lower symmetry was looked for, except any that an order of spins or orbitals brings, so the crystal may be unstable against one.", "The values with spin–orbit coupling rest on a further run, with no atom moved and the spins started along c. All the others leave it out.", "The hull is built from a list of measured and predicted phases of these elements, in the same method. Most of those were relaxed by a learned potential and then loosely by DFT, which in a few left the potential's cell as it was.", "In our tests the cohesive energies of 22 transition metals missed by 0.4 eV per atom on average, and a compound carries its elements' errors in proportion.", "The states at the Fermi level are averaged over about 0.1 eV.", "Our list of phases has no other structure of this formula, so none was compared.", "r²SCAN puts the magnetic metals Cr, Fe and Co too low in energy beside many of their compounds, so one that has been made can seem unstable, most of all where that element is among its competing phases. In our tests, the formation energies of CoSb, Co₂P, Zr₂Co, HfCo₂, FeGe, FeSi and Cr₃Si lay about 0.1 to 0.2 eV per atom above measured ones, but those of Pt's alloys with Cr or Fe (CrPt₃, FePt, FePt₃ and Fe₃Pt) lay about as far below.", "r²SCAN can give a metal moments that are too large, or that the real one lacks, and can choose the wrong order."], "structure": {"cell": {"a": 3.812, "b": 3.667, "c": 3.853}, "sites": [["Nb", "1a", 0, 0, 0], ["Fe", "1d", 0.5, 0, 0.5], ["Co", "1f", 0.5, 0.5, 0], ["Ir", "1g", 0, 0.5, 0.5]], "relaxed_in": "r²SCAN", "before_relaxation": {"source": "a calculated one from the Alexandria database", "space_group": "Pmmm", "cell": {"a": 3.73, "b": 3.768, "c": 3.829}, "sites": [["Nb", "1a", 0, 0, 0], ["Fe", "1d", 0.5, 0, 0.5], ["Co", "1f", 0.5, 0.5, 0], ["Ir", "1g", 0, 0.5, 0.5]]}}, "values": {"formation_energy_eV_per_atom": -0.214, "energy_above_hull_meV_per_atom": 191, "cohesive_energy_eV_per_atom": 5.95, "band_gap_eV": 0.0, "states_at_fermi_level_per_eV_per_atom": 0.64, "unenhanced_sommerfeld_coefficient_mJ_per_K2_per_mol_of_atoms": 1.5, "density_g_per_cm3": 12.33, "volume_Å3_per_atom": 13.47, "magnetic_order": "ferromagnetic", "kind_of_order_is_decided_in_this_method": true, "net_moment_μB_per_formula_unit": 2.77, "formation_energy_with_spin_orbit_eV_per_atom": -0.214, "band_gap_with_spin_orbit_eV": 0.0, "states_at_fermi_level_with_spin_orbit_per_eV_per_atom": 0.65, "dimensions_of_bonding": 3, "is_polar": false, "nearest_neighbours_Å": {"Fe–Ir": 2.64, "Nb–Co": 2.64}, "neighbours": {"Nb": "4 Co at 2.64 Å, 4 Ir at 2.66 Å and 4 Fe at 2.71 Å [cuboctahedron]", "Fe": "4 Ir at 2.64 Å, 4 Co at 2.66 Å and 4 Nb at 2.71 Å [cuboctahedron]", "Co": "4 Nb at 2.64 Å, 4 Fe at 2.66 Å and 4 Ir at 2.71 Å [cuboctahedron]", "Ir": "4 Fe at 2.64 Å, 4 Nb at 2.66 Å and 4 Co at 2.71 Å [cuboctahedron]"}, "shortest_distances_of_other_pairs_Å": {"Nb–Nb": 3.67, "Fe–Fe": 3.67, "Co–Co": 3.67, "Ir–Ir": 3.67}, "lowest_mixture_of_other_formulas": [{"formula": "FeCo", "space_group": "Pm-3m", "share_of_atoms": 0.5, "formation_energy_eV_per_atom": -0.219, "structure_is_by_analogy": true}, {"formula": "NbIr", "space_group": "Cmcm", "share_of_atoms": 0.5, "formation_energy_eV_per_atom": -0.59}], "energy_above_that_mixture_meV_per_atom": 191}, "notes_on_the_results": {"notes": ["The formation energy is relative to bcc Nb, ferromagnetic bcc Fe, ferromagnetic fcc Co (lower in r²SCAN than its usual form) and fcc Ir."]}, "run_times": {"relaxation_and_ground_state": ["The learned potential PET-OMat, first guess at the structure, which DFT may not use (4 atoms): 10 s on 4 vCPUs (AMD EPYC).", "r²SCAN single point, 2 runs (4 atoms, spin-polarised): 9 s (144 k-points) and 30 s (810 k-points, light settings) on 4 vCPUs (AMD EPYC).", "r²SCAN relaxation, 8 runs (spin-polarised): from 9 s (4 atoms, 686 k-points, 6 steps) to 55 s (4 atoms, 3,744 k-points, 6 steps) on 16 vCPUs, summing to 3.3 min.", "r²SCAN single point, 15 runs: from 6 s (4 atoms, 810 k-points, light settings) to 57 s (8 atoms, 400 k-points, spin-polarised, light settings) on 4 vCPUs (AMD EPYC), summing to 5.1 min.", "r²SCAN single point, 3 runs (8 atoms, spin-polarised): from 10 s (448 k-points, light settings) to 28 s (1,872 k-points) on 16 vCPUs (AMD EPYC), summing to 49 s.", "r²SCAN single point with band energies (4 atoms, 3,744 k-points, bands at 615 k-points, spin-polarised): 18 s on 16 vCPUs (AMD EPYC).", "r²SCAN single point with density of states (4 atoms, 2,662 k-points, spin-polarised): 26 s on 16 vCPUs (Intel Xeon).", "r²SCAN+SOC single point with density of states (4 atoms, 2,662 k-points): 43 s on 16 vCPUs (AMD EPYC).", "Together these used 1.9 vCPU-hours."]}}